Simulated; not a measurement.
{"material": "amorphous C₅₂Si₂₆N₂₂ at 2.565 g/cm³", "family": "covalent amorphous films", "design": {"base": "C", "second": "Si", "second_percent": 26, "third": "N", "third_percent": 22, "fourth": null, "fourth_percent": 0, "packing": 84}, "nominal_atomic_percent": {"C": 52.0, "N": 22.0, "Si": 26.0}, "method": "One cell of this glass, which learned potentials quenched from the melt and DFT then relaxed. One cell's values scatter about the glass's. Springs hindered gas molecules from forming while it was hot, and where there is Si they also hinder any O from bonding to C or H. The density is an input. So fast a quench leaves far more dangling bonds than a real film has, and the composition may really crystallise or unmix. VASP then calculated the cells in r²SCAN+rVV10 at one k-point, without spin. A cell counts as relaxed if no force is over 0.15 eV/Å. A learned potential proposes how the ions follow a strain or a field, and directions in which it slides are pinned. That can leave one cell's modulus a fifth too high. The moduli are Voigt's averages, an upper bound. Neighbours are counted within 0.4 Å of the sum of their covalent radii but not across four-membered rings, and their means are over the atoms other than hydrogen. The mean bond length averages each kind of bond's median, and leaves out bonds to hydrogen. The formation energy is from the elements' crystals and molecules, whose runs had their own cutoff and k-meshes, with no correction. The electrons' responses are plain r²SCAN's. The spectrum is of independent electrons on a finer mesh, with the empty bands raised by HSE06's shift. The index is at 633 nm, from ε∞ in a finite field, with that spectrum's dispersion. A defect's absorption can pull a cell's index below √ε∞.", "check_against_measurements": {"summary": "Against measurements on deposited films, at their measured densities, this method's mean error, and its root-mean-square error in a change, were: Young's modulus 15% high and 31% (9 cases, and 4 with no value); index 31% high and 76% (10 cases, and 7 with no value); dielectric constant κ 4% low and 23% (13 cases, and 1 with no value). Over amorphous materials of all sorts, they were 1% high and 2% for 50 bond lengths, and 1% high and 13% for 53 coordination numbers. The index did no better than predicting no change. No formation energy or thermal conductivity was compared.", "properties": {"Young's modulus": {"bar": "missed, with an error in a change of 31%, against a bar of 22% and 143% for predicting no change", "least_change_taken_as_resolved": "37%"}, "dielectric constant κ": {"bar": "missed, with an error in a change of 23%, against a bar of 15% and 40% for predicting no change", "least_change_taken_as_resolved": "27%"}, "mean bond length": {"bar": "missed, with an error in a change of 2.7% among films, against a bar of 2% and 22% for predicting no change", "least_change_taken_as_resolved": "4%"}, "mean coordination number": {"bar": "missed, with an error in a change of 13% (15% among films), against a bar of 10% and 69% for predicting no change", "least_change_taken_as_resolved": "17%"}}, "failed": {"refractive index": "an error in a change of 76%, against a bar of 3.5% and 18% for predicting no change"}}, "atoms_in_the_cell": {"C": 52, "N": 22, "Si": 26}, "density_g_per_cm3": 2.565, "youngs_modulus_gpa": 237.063, "mean_coordination": 3.32, "mean_bond_length_angstrom": 1.665, "formation_energy_ev_per_atom": -0.071, "pressure_gpa": -3.156, "bulk_modulus_gpa": 152.147, "shear_modulus_gpa": 95.566, "failures": [], "structure_from_the_learned_potential": {"cubic_cell_side_angstrom": 10.249, "positions_angstrom": {"C": [[5.244, 3.282, 10.16], [6.593, 3.896, 3.244], [7.461, 7.418, 1.839], [7.389, 6.287, 0.813], [6.029, 5.653, 0.628], [7.089, 0.065, 2.896], [7.859, 4.275, 3.727], [1.58, 3.888, 1.164], [5.504, 4.903, 3.087], [4.574, 2.657, 0.993], [8.861, 4.895, 9.378], [1.733, 5.179, 3.196], [7.386, 1.563, 3.135], [9.722, 5.454, 1.385], [9.802, 1.161, 7.675], [2.504, 6.363, 3.165], [7.127, 7.577, 7.682], [2.855, 6.761, 1.797], [4.896, 6.612, 0.221], [6.111, 8.209, 8.424], [6.461, 4.625, 8.594], [7.633, 6.636, 2.867], [2.535, 7.034, 5.603], [10.049, 4.139, 9.747], [8.575, 5.665, 0.433], [5.228, 5.523, 1.931], [0.395, 4.558, 0.708], [8.618, 1.944, 3.776], [9.722, 1.118, 4.077], [7.789, 4.12, 8.494], [9.659, 5.555, 2.816], [2.076, 1.358, 8.786], [8.135, 2.905, 7.87], [1.365, 2.382, 9.404], [3.101, 6.444, 4.491], [5.947, 4.458, 9.966], [0.41, 5.069, 3.789], [9.464, 2.44, 8.111], [3.346, 1.225, 9.506], [8.634, 7.734, 7.811], [8.303, 5.63, 3.415], [10.195, 3.708, 4.472], [1.84, 7.253, 1.008], [5.024, 2.162, 2.298], [6.374, 2.549, 2.894], [0.157, 3.022, 9.02], [2.08, 2.865, 0.305], [8.829, 3.34, 4.052], [2.241, 4.109, 2.364], [4.182, 6.391, 1.368], [8.77, 0.184, 7.536], [3.275, 2.189, 0.404]], "N": [[0.338, 8.84, 9.815], [2.291, 9.844, 1.416], [2.262, 1.619, 3.431], [6.027, 8.273, 4.975], [4.246, 3.183, 7.392], [8.858, 8.883, 4.93], [1.866, 4.542, 6.597], [5.51, 5.535, 5.948], [7.876, 9.619, 0.01], [1.472, 9.291, 4.039], [4.272, 9.881, 3.518], [9.71, 9.157, 2.181], [1.13, 6.628, 8.233], [3.509, 9.623, 6.163], [3.177, 8.498, 9.193], [6.026, 0.922, 8.52], [5.115, 9.783, 0.652], [0.869, 9.334, 6.689], [3.911, 5.991, 8.025], [6.414, 0.387, 5.763], [1.787, 1.878, 6.039], [3.734, 3.569, 4.765]], "Si": [[5.064, 4.755, 7.499], [8.049, 9.199, 1.685], [2.133, 8.818, 5.619], [4.791, 2.141, 8.707], [4.469, 5.13, 4.591], [10.023, 9.637, 3.813], [2.602, 10.215, 3.103], [4.849, 9.694, 5.239], [9.412, 9.006, 6.561], [1.637, 7.704, 9.456], [2.41, 6.066, 7.173], [0.941, 2.053, 4.504], [9.052, 9.134, 9.093], [4.492, 7.395, 8.874], [0.851, 8.812, 1.248], [1.28, 0.73, 7.241], [6.277, 7.04, 6.087], [9.698, 6.144, 7.89], [3.45, 9.809, 0.086], [2.9, 3.174, 6.259], [6.271, 9.761, 9.55], [7.249, 9.525, 4.679], [7.166, 1.137, 7.236], [5.318, 0.194, 2.281], [3.404, 2.861, 3.214], [0.319, 4.934, 5.846]]}}, "structure_relaxed_by_dft": {"cubic_cell_side_angstrom": 10.249, "positions_angstrom": {"C": [[5.236, 3.35, 10.223], [6.592, 3.91, 3.227], [7.474, 7.441, 1.834], [7.429, 6.339, 0.789], [6.072, 5.715, 0.601], [7.088, 0.075, 2.916], [7.846, 4.295, 3.752], [1.564, 3.871, 1.14], [5.511, 4.915, 3.065], [4.572, 2.647, 0.986], [8.831, 4.853, 9.388], [1.69, 5.233, 3.17], [7.372, 1.577, 3.164], [9.71, 5.406, 1.395], [9.81, 1.178, 7.566], [2.508, 6.371, 3.183], [7.133, 7.619, 7.687], [2.905, 6.732, 1.815], [4.921, 6.649, 0.203], [6.114, 8.238, 8.413], [6.441, 4.485, 8.619], [7.669, 6.691, 2.901], [2.463, 6.981, 5.617], [10.032, 4.102, 9.732], [8.576, 5.635, 0.455], [5.278, 5.585, 1.925], [0.383, 4.522, 0.685], [8.587, 1.963, 3.81], [9.691, 1.116, 4.149], [7.793, 4.106, 8.502], [9.638, 5.518, 2.814], [2.068, 1.326, 8.766], [8.153, 2.934, 7.794], [1.353, 2.343, 9.382], [3.134, 6.477, 4.504], [5.97, 4.48, 10.018], [0.401, 5.047, 3.809], [9.485, 2.474, 8.013], [3.344, 1.222, 9.471], [8.654, 7.739, 7.836], [8.302, 5.643, 3.4], [10.202, 3.695, 4.474], [1.863, 7.235, 1.045], [5.022, 2.148, 2.292], [6.365, 2.563, 2.893], [0.152, 3.008, 8.964], [2.069, 2.844, 0.279], [8.811, 3.342, 4.069], [2.218, 4.163, 2.315], [4.233, 6.434, 1.37], [8.777, 0.188, 7.553], [3.281, 2.194, 0.362]], "N": [[0.338, 8.808, 9.847], [2.299, 9.821, 1.42], [2.237, 1.643, 3.383], [6.015, 8.275, 4.994], [4.223, 3.165, 7.381], [8.861, 8.867, 4.951], [1.86, 4.512, 6.62], [5.536, 5.51, 5.964], [7.885, 9.641, 0.009], [1.468, 9.307, 4.051], [4.257, 9.882, 3.532], [9.713, 9.201, 2.199], [1.133, 6.596, 8.27], [3.501, 9.561, 6.179], [3.169, 8.507, 9.176], [6.049, 0.961, 8.539], [5.112, 9.815, 0.653], [0.874, 9.311, 6.703], [3.92, 5.958, 8.042], [6.411, 0.382, 5.773], [1.833, 1.844, 6.004], [3.714, 3.596, 4.748]], "Si": [[5.057, 4.714, 7.493], [8.044, 9.214, 1.698], [2.115, 8.773, 5.611], [4.79, 2.156, 8.705], [4.481, 5.156, 4.571], [10.016, 9.646, 3.841], [2.59, 10.229, 3.109], [4.835, 9.677, 5.24], [9.419, 8.991, 6.577], [1.643, 7.691, 9.481], [2.407, 6.037, 7.196], [0.931, 2.047, 4.499], [9.07, 9.14, 9.107], [4.474, 7.404, 8.852], [0.848, 8.78, 1.29], [1.312, 0.706, 7.196], [6.247, 7.049, 6.113], [9.709, 6.129, 7.897], [3.44, 9.815, 0.081], [2.891, 3.166, 6.237], [6.282, 9.795, 9.579], [7.255, 9.517, 4.68], [7.165, 1.145, 7.215], [5.317, 0.193, 2.301], [3.366, 2.904, 3.187], [0.334, 4.933, 5.825]]}}, "run_times": ["melt and quenches on learned NEPs in LAMMPS, and an anneal on PET-MAD-S 1.6, 6 runs (100 atoms): 5,557 to 5,760 s each on 4 vCPUs (AMD EPYC).", "r²SCAN+rVV10 relaxation in VASP, 6 runs (100 atoms): 255 to 823 s each on 16 vCPUs (AMD EPYC, Intel Xeon).", "r²SCAN response to a field in VASP, with no result: 46 s on 16 vCPUs (AMD EPYC).", "r²SCAN+rVV10 elastic constants in VASP, 6 runs (100 atoms): 578 to 1,518 s each on 16 vCPUs (AMD EPYC, Intel Xeon).", "HSE06 levels in VASP, 4 runs (100 atoms): 63 to 508 s each on 16 vCPUs (AMD EPYC, Intel Xeon).", "r²SCAN optical spectrum in VASP, 4 runs (100 atoms): 386 to 500 s each on 16 vCPUs (AMD EPYC, Intel Xeon).", "r²SCAN response to a field in VASP, 3 runs (100 atoms): 1,387 to 2,911 s each on 16 vCPUs (AMD EPYC, Intel Xeon).", "r²SCAN+rVV10 force constants in VASP, 3 runs (100 atoms): 428 to 486 s each on 16 vCPUs (Intel Xeon)."]}